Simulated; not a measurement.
{"formula": "DyAsO4", "space_group": "I4_1/amd", "property": "dielectric response", "method": {"name": "r²SCAN perturbation theory, at 0 K", "program": "our DFT code", "known_error": "In our tests against measurements, in r²SCAN, electronic permittivities of main-group and closed-shell compounds were typically 4% too high (65 crystals), and static ones under 20 were 4% off (85, mostly measured at room temperature); in oxides with 4f in the core, three electronic ones were within 7% and four static ones under 30 were 1 to 22% off."}, "notes": ["The indices and the reflectance, at normal incidence, hold well below the gap and above the vibrations, and the polarisability is by Clausius and Mossotti's relation. A single permittivity is a mean over directions, and the single index and the reflectance follow from the mean electronic permittivity. The principal indices are listed lowest first, and the birefringence is their spread.", "Tensors have x along a and y in the plane of a and b, and a Born tensor is that of the atom at its site's listed position, with a row for each direction of the field.", "The listed frequencies are harmonic, at Γ and transverse, with each degenerate set given once. Stability away from Γ wasn't calculated.", "The remaining notes are on the crystal's structure and ground state.", "Dy is calculated as trivalent, with its 4f electrons held in the core, so their moment and levels are left out. Its PAW file is pslibrary's, regenerated with an added f projector that was set by agreement with VASP.", "The gap in r²SCAN is usually too narrow, but the 4f levels that are left out, above all Pr's and Tb's, can really lie inside a wide gap, and make the real one narrower still."], "structure": {"origin_choice": 2, "cell": {"a": 7.058, "c": 6.285}, "sites": [["Dy", "4a", 0, 0.75, 0.125], ["As", "4b", 0, 0.25, 0.375], ["O", "16h", 0, 0.0684, 0.2005]], "relaxed_in": "r²SCAN", "starting_structure": "a measured one from the Crystallography Open Database"}, "values": {"static_permittivity": 9.19, "electronic_permittivity": 3.36, "ionic_permittivity": 5.83, "refractive_index": 1.83, "principal_refractive_indices": [1.794, 1.794, 1.908], "birefringence": 0.115, "reflectance_below_the_gap": 0.086, "electronic_polarisability_Å3_per_formula_unit": 8.23, "static_permittivity_tensor": [[8.75, 0, 0], [0, 8.75, 0], [0, 0, 10.1]], "electronic_permittivity_tensor": [[3.22, 0, 0], [0, 3.22, 0], [0, 0, 3.64]], "born_charges_e": [{"site": "Dy", "mean": 4.05, "tensor": [[3.97, 0, 0], [0, 3.97, 0], [0, 0, 4.2]]}, {"site": "As", "mean": 3.63, "tensor": [[3.34, 0, 0], [0, 3.34, 0], [0, 0, 4.2]]}, {"site": "O", "mean": -1.92, "tensor": [[-1.07, 0, 0], [0, -2.58, -0.51], [0, -0.42, -2.1]]}], "infrared_active_frequencies_cm-1": [180, 232, 303, 333, 445, 793, 854], "permittivity_that_each_adds": [2.2, 1.53, 0.0, 0.92, 0.41, 0.56, 0.21], "other_optical_frequencies_cm-1": [92, 113, 132, 158, 201, 228, 243, 245, 339, 401, 428, 488, 498, 824, 876, 877, 890], "highest_polar_longitudinal_frequency_cm-1": 938}, "measured": ["The measured highest Raman-active phonon that isn't an LO mode is 893 cm⁻¹, the highest Raman-active mode, at room temperature, by Raman scattering, on a single crystal (Barros de Oliveira, thesis, 2012).", "A measured frequency includes anharmonicity, which a harmonic one leaves out, and a mode that the measurement doesn't see can lie higher."], "ground_state": {"method": "r²SCAN", "program": "our DFT code", "energy_above_hull_meV_per_atom": 0, "magnetic_order_without_4f_moments": "none"}, "notes_on_the_results": {"notes": ["Of the 5.83 that the ions add to the mean permittivity, 2.20 comes from the vibration at 180 cm⁻¹ (kinetic energy 44% Dy, 29% O and 27% As), 1.53 from that at 232 cm⁻¹ (45% Dy, 37% O and 18% As) and 0.92 from that at 333 cm⁻¹ (82% O and 18% As). The polar vibrations' mean frequency, weighted by what each adds and taken over inverse squares, is 233 cm⁻¹.", "The lowest optical vibration's kinetic energy is 100% O, and the highest one's 100% O.", "The structure's symmetry forbids piezoelectricity."]}, "run_times": {"this_property": ["Our DFT code, r²SCAN DFPT Γ-point phonons, permittivity and Born charges with their ground state (12 atoms, 4×4×4 k-mesh, 4×4×4 k-mesh for the field's response in a reduced basis, 8×8×8 k-mesh for the sum of the electric susceptibility): 1.9 min on 16 vCPUs (AMD EPYC)."]}}